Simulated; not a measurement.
{"formula": "Na2UNbO6", "space_group": "P4mm", "property": "refractive index and optical absorption", "method": {"name": "r²SCAN+U by independent particles, moved to HSE06's gap, without excitons, local fields, phonons or spin–orbit coupling", "program": "dft", "known_error": "We have no test on magnets, and in our tests on 54 other crystals with direct gaps over 1.2 eV, it missed the refractive index measured below the gap by 3% on average."}, "notes": ["In a magnet one shift for all transitions is crude, and those within an ion's own shell, which colour many such crystals, are missing. With uranium, spin–orbit coupling could lower the edge by anything from almost nothing to about 1.2 eV, and no value from this spectrum is corrected for that. If p, d or f levels of uranium form a band edge, spin–orbit coupling mixes them, which can brighten a weak or forbidden transition, though not one that parity forbids, and can shrink the spread between polarisations. r²SCAN+U misplaces the f levels of uranium, so the transitions from or to them are unreliable.", "Spin–orbit coupling, which is left out, splits a partly filled f shell, and may change the gap and this spectrum markedly.", "The onsets share the error of HSE06's gap. We have no test on such magnets, and in our tests on four magnetic dioxides of actinides HSE06 missed the measured gap by 0.3 eV on average.", "The remaining notes are on the crystal's structure and ground state.", "The ground state's moments on uranium are the spins alone, without the orbital moments that spin–orbit coupling brings. The real moments on uranium, and their order, may be quite different, or they may vanish.", "In our tests on UO₂, CeO₂ and CeF₃, the gap in r²SCAN+U was about 1 to 3 eV too narrow (against the measured gaps in Chen and Kaltsoyannis, J. Phys. Chem. C 126, 11426, 2022; Lukens et al., Chemical Science, 2023; and Itoh et al., Journal of Luminescence, 2009).", "With spin–orbit coupling a gap in r²SCAN+U is usually too narrow, so it needn't be nearer the real one than the gap without.", "r²SCAN+U can choose the wrong magnetic order, or give one to a crystal that really has none."], "caution": "Some of these results are doubtful; see the notes after them.", "values": {"refractive_index_at_long_wavelengths": 2.0, "electronic_permittivity": 4.0, "refractive_index_at_589_nm": 2.05, "birefringence_at_long_wavelengths": 0.004, "birefringence_at_589_nm": 0.008, "abbe_number": 26, "onset_of_direct_absorption_at_1_per_μm_eV": 3.66, "onset_above_band_gap_eV": 0.07, "onset_of_direct_absorption_at_10_per_μm_eV": 5.18, "direct_absorption_at_589_nm_per_μm": 0, "efficiency_of_an_ideal_solar_cell_0.5_μm_thick_by_direct_absorption_percent": 0.3}, "structure": {"cell": {"a": 5.771, "c": 4.259}, "sites": [["Na", "2c", 0.5, 0, 0], ["U", "1a", 0, 0, 0.392], ["Nb", "1b", 0.5, 0.5, 0.4422], ["O", "1a", 0, 0, 0.8882], ["O", "1b", 0.5, 0.5, 0.866], ["O", "4d", 0.2614, 0.2614, 0.3576]], "relaxed_in": "r²SCAN+U (U = 1 eV on uranium)", "starting_structure": "a calculated one from the Alexandria database"}, "ground_state": {"method": "r²SCAN+U", "program": "dft", "energy_above_hull_meV_per_atom": 58, "magnetic_order": "antiferromagnetic"}, "notes_on_the_results": {"notes": ["Every transition is moved up by 1.18 eV, which makes the least direct gap 3.61 eV, as in HSE06. That is also its band gap, to within 0.02 eV.", "The transition across r²SCAN+U's least direct gap is forbidden or nearly so: its Kane energy 2|p|²/m is under 0.01 eV. The first transition at that point whose mean Kane energy is 1 eV or more lies 1.88 eV higher.", "Some polarisation reaches 1 per μm at 3.65 eV, but from 3.75 to 4.75 eV none does, and only at 4.96 eV do they all. By axis, it is first reached at 3.65 eV across c and 4.96 eV along c. In between, the strongest absorption falls back to 0.07 per μm, at 4.18 eV.", "Up to 11 eV, the mean ε₂, smoothed by 0.1 eV, has peaks of 5.9 at 6.1 eV, 6.1 at 7.3 eV and 4.1 at 10.4 eV.", "A weaker band lies below the main absorption, and the onset at 1 per μm may be either's."]}, "run_times": {"this_property": ["HSE06 single point with band energies, 2 runs (20 atoms, 36 k-points, bands at 5 k-points, spin-polarised): 3.7 to 5.4 min each on 16 vCPUs (Intel Xeon).", "PBEsol+U single point, 2 runs (20 atoms, 8 k-points, spin-polarised): 9 to 10 s each on 4 vCPUs (Intel Xeon).", "PBEsol+U search for the lowest filling of the orbitals (20 atoms, 8 k-points, spin-polarised, light settings): 23 s on 4 vCPUs (Intel Xeon).", "r²SCAN+U single point with independent-particle optics, 2 runs (20 atoms, 192 k-points, spin-polarised): 67 s (1 k-point for the optics, 63 empty bands) and 38 min (95 empty bands, k·p interpolation between the k-points) on 16 vCPUs (Intel Xeon).", "Together these used 13 vCPU-hours."]}}